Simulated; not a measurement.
{"formula": "Ce7Ni3", "space_group": "P6_3mc", "property": "plasma frequency and Fermi velocity", "method": {"name": "r²SCAN", "program": "The DFT code and BoltzTraP2 26.3.1", "known_error": "In our tests on 28 metals, its plasma frequencies missed the measured ones by 13% in the median and were mostly too high, most of all in the magnets Fe and FeSn, at 1.7 and 2.6 times the measured."}, "notes": ["BoltzTraP2 interpolated the bands from 1060 irreducible k-points. The sums over the Fermi surface are at 300 K, without spin–orbit coupling. The plasma frequency is Drude's, unscreened. All electrons are taken to have one mean free path λ, which isn't calculated. Correlations that make electrons heavier are left out.", "These are the figures of the magnetic order that is given, and can change much with that order.", "Where Ce's 4f states lie at the Fermi level, their correlation can make the real velocity and plasma frequency far lower.", "The remaining notes are on the crystal's structure and ground state.", "r²SCAN leaves the 4f electron of trivalent Ce at the Fermi level, which can make an insulator a metal. A partly filled 4f shell has several states in r²SCAN, and a calculation can end in one that is up to 0.1 eV per atom above the lowest.", "r²SCAN can give a metal moments that are too large, or that the real one lacks, and can choose the wrong order."], "caution": "The crystal's structure or ground state is in some doubt; see the notes after the results.", "values": {"plasma_frequency_eV": 1.07, "rms_fermi_velocity_1e5_m_per_s": 0.75, "resistivity_times_mean_free_path_1e-16_ohm_m2": 35.5, "lowest_plasma_frequency_eV": 1.01, "highest_plasma_frequency_eV": 1.19, "resistivity_times_mean_free_path_along_best_axis_1e-16_ohm_m2": 30.9, "resistivity_times_mean_free_path_along_worst_axis_1e-16_ohm_m2": 38.3}, "structure": {"cell": {"a": 9.637, "c": 6.132}, "sites": [["Ce", "2b", "1/3", "2/3", 0], ["Ce", "6c", 0.1268, 0.8732, 0.2071], ["Ce", "6c", 0.4585, 0.5415, 0.4916], ["Ni", "6c", 0.1863, 0.8137, 0.7433]], "relaxed_in": "r²SCAN", "starting_structure": "a measured one from the Crystallography Open Database"}, "ground_state": {"method": "r²SCAN", "program": "dft", "energy_above_hull_meV_per_atom": 96, "magnetic_order": "antiferromagnetic", "kind_of_order_is_decided_in_this_method": false}, "notes_on_the_results": {"notes": ["The plasma frequency is 1.01 eV in the ab plane and 1.19 along c, with a root mean square of 1.07. On their own k-mesh, these sums have 1.91 states per eV and atom at the Fermi level.", "The resistivity times λ is 38.3 × 10⁻¹⁶ Ω m² in the ab plane and 30.9 along c, with a harmonic mean of 35.5.", "The remaining notes are on the crystal's structure and ground state.", "Its volume ends 9% smaller than in the measured structure from which it began, which is beyond the usual error.", "The magnetic order is undecided, since the lowest states are too close to rank with confidence."]}, "run_times": {"this_property": ["r²SCAN single point with band energies, 17 runs (20 atoms, 200 k-points, spin-polarised): from 1.9 min (bands at 31 k-points) to 7.7 min (bands at 160 k-points) on 16 vCPUs (AMD EPYC), summing to 94 min.", "BoltzTraP2, band interpolation and Boltzmann transport, 5 runs (20 atoms, 52 bands): from 7 s (31 irreducible k-points) to 23 s (1,060 irreducible k-points) on 4 vCPUs (AMD EPYC), summing to 59 s.", "Together these used 25 vCPU-hours."]}}